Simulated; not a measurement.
{"formula": "Au2Ga", "space_group": "P2_1/m", "property": "Mössbauer parameters", "of": {"nucleus": "197Au"}, "method": {"name": "r²SCAN", "program": "dft", "known_error": "Those of linear gold(I) were 11 to 38% too small, and those of square-planar gold(III) up to 1.9 mm/s off, most of all where the measured one is near zero."}, "notes": ["Spin–orbit coupling is left out, which can move the gradients at and beside Au. In our tests it moved some heavy elements' by next to nothing, and Bi's in Bi₂Se₃ by over half."], "structure": {"cell": {"a": 5.614, "b": 3.603, "c": 5.635, "beta": 105.03}, "sites": [["Au", "2e", 0.1667, 0.25, 0.4158], ["Au", "2e", 0.1902, 0.25, 0.9203], ["Ga", "2e", 0.5807, 0.25, 0.7599]], "relaxed_in": "r²SCAN", "starting_structure": "a calculated one from the Alexandria database"}, "values": {"sites": {"Au1": {"isomer_shift_mm_per_s": null, "quadrupole_splitting_mm_per_s": -2.04, "Vzz_1e21_V_per_m2": -18.8, "asymmetry": 0.38, "Vzz_axis": "along c (towards a neighbouring Au)"}, "Au2": {"isomer_shift_mm_per_s": null, "quadrupole_splitting_mm_per_s": -2.48, "Vzz_1e21_V_per_m2": -23.0, "asymmetry": 0.29, "Vzz_axis": "along c (towards a neighbouring Au)"}}}, "ground_state": {"method": "r²SCAN", "program": "dft", "energy_above_hull_meV_per_atom": 3, "magnetic_order": "none"}, "notes_on_the_results": {"notes": ["The parameters are for atoms at rest. Velocities are for the γ ray of 77.3 keV. The splitting has the sign of eQVzz, for the ground level's tabulated quadrupole moment Q of +547 mb (Stone, IAEA, INDC(NDS)-0833, 2021). A site's number counts its element's sites in the structure's order.", "At Au1 the isomer shift comes out as +2.07 mm/s.", "At Au2 the isomer shift comes out as +2.22 mm/s.", "By Löwdin's projections in the DFT code, Au1's d orbitals hold 9.65 electrons, and dxy + dx²−y² − (dxz + dyz)/2 − dz² is +0.01, with z along the axis of Vzz; Au2's d orbitals hold 9.66 electrons, and dxy + dx²−y² − (dxz + dyz)/2 − dz² is +0.02, with z along the axis of Vzz. These counts move charge from anions to cations, so they compare only between sites with like neighbours, and to about 0.03 electron. A positive imbalance makes Vzz more positive, but uneven p orbitals, which aren't counted, often outweigh it.", "The isomer shift is against a source in Pt, from the density at the nucleus by a straight line that is fitted to the measured shifts of 12 sites. It misses those by nearly a fifth of their range, so the shift isn't given as a value."]}, "run_times": {"this_property": ["r²SCAN single point with electric field gradients (6 atoms, 3,456 k-points): 70 s on 16 vCPUs (Intel Xeon).", "r²SCAN single point with electric field gradients on a coarser k-mesh as a check (6 atoms, 1,620 k-points): 76 s on 4 vCPUs (Intel Xeon).", "r²SCAN single point (6 atoms, 756 k-points): 44 s on 4 vCPUs (Intel Xeon).", "Together these used 27 vCPU-minutes."]}}